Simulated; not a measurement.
{"formula": "InAlP2", "space_group": "I-42d", "property": "relaxed structure and ground state", "method": {"name": "r²SCAN+rVV10", "program": "dft", "in_general": "The crystal is relaxed with density functional theory in a plane-wave PAW code, using r²SCAN+rVV10, with spin. That is r²SCAN, a meta-GGA functional, with the nonlocal rVV10 term for dispersion forces. DFT starts from a learned potential's guess (PET-MAD or PET-OMat) where that lies near the starting structure, and from the starting structure too where the guess goes far. A few collinear magnetic orders are tried wherever a moment survives, and the relaxation keeps the starting symmetry unless such an order lowers it. All this is at 0 K, for perfectly ordered crystals, without zero-point energy, spin–orbit coupling or a Hubbard U.", "caveats": ["The real crystal is zinc blende with In and Al at random. This is an ordered model of it, of the chalcopyrite type."]}, "structure": {"cell": {"a": 5.676, "c": 11.297}, "sites": [["In", "4a", 0, 0, 0], ["Al", "4b", 0, 0, 0.5], ["P", "8d", 0.2772, 0.25, 0.125]], "relaxed_in": "r²SCAN+rVV10", "starting_structure": "a calculated one from the Alexandria database", "before_relaxation": {"space_group": "I-42d", "cell": {"a": 5.725, "c": 11.394}, "sites": [["In", "4a", 0, 0, 0], ["Al", "4b", 0, 0, 0.5], ["P", "8d", 0.2781, 0.25, 0.125]]}}, "values": {"volume_Å3_per_atom": 22.75, "density_g_per_cm3": 3.72, "formation_energy_eV_per_atom": -0.542, "cohesive_energy_eV_per_atom": 3.91, "band_gap_eV": 1.93, "least_direct_gap_eV": 1.93, "magnetic_order": "none"}, "notes_on_the_results": {"notes": ["Relaxed InAlP₂: space group I-42d, 8 atoms in the primitive cell, 22.75 Å³ per atom, 3.72 g/cm³", "Neighbours: In has 4 P at 2.55 Å [InP₄ tetrahedron]. Al has 4 P at 2.37 Å [AlP₄ tetrahedron]. P has 2 Al at 2.37 Å and 2 In at 2.55 Å.", "Formation energy: −0.542 eV per atom, from fcc In (space group Fm-3m), fcc Al (space group Fm-3m) and black P (space group Cmce; measured enthalpies usually start from red P or else from white P, which lies higher).", "Magnetism: no moments survive from a start with parallel spins.", "Band gap (r²SCAN+rVV10): 1.93 eV, direct, at Γ."]}, "run_times": {"this_calculation": ["The learned potential PET-MAD, first guess at the structure, which DFT may not use (8 atoms): 18 s on 4 vCPUs (Intel Xeon).", "r²SCAN+rVV10 single point, 2 runs (8 atoms): 5 s (75 k-points, spin-polarised) and 7 s (200 k-points) on 4 vCPUs (AMD EPYC).", "r²SCAN+rVV10 relaxation (8 atoms, 75 k-points, 5 steps): 7 s on 4 vCPUs (AMD EPYC).", "r²SCAN+rVV10 single point with band energies, 2 runs (8 atoms, 75 k-points): 7 s (bands at 38 k-points) and 9 s (bands at 11 k-points) on 4 vCPUs (AMD EPYC).", "Together these used 3.5 vCPU-minutes."]}}